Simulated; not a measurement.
{"formula": "Te", "space_group": "P3_121", "property": "a dopant's or impurity's charge states, levels and formation energy", "of": {"defect": "interstitial Mo"}, "series": ["Guests between the atoms in Te (P3_121)", "Mo between the atoms in different crystals"], "results": {"r²SCAN+rVV10": {"method": {"name": "r²SCAN+rVV10 supercell at one k-point, searched from several starting structures in PBEsol, corrected for its size, and set against HSE06's band edges, with the energies of the states that are stable or nearly so from a larger supercell of 117 atoms at four k-points", "program": "VASP 6.6.1 for the supercells and the alignment of the band edges, and our DFT code for the host's permittivities, gap in HSE06 and competing phases, with our own scripts for the search, the relaxations and the size correction", "known_error": "As it's run here, against 10 measured levels of interstitials (all in Si or Ge), this method was 0.08 eV off on average, or 7% of the gap (18% at worst), where guessing mid-gap is 27% off. Any that it didn't find in the gap (2) count as at its edge. That passed our mark. As it's run here, against 33 measured levels of 4d and 5d metals on a site (21 in Si or Ge), this method was 0.18 eV off on average, or 14% of the gap (35% at worst), and mostly too high, where guessing mid-gap is 26% off. Any that it didn't find in the gap (5) count as at its edge. That passed our mark. For impurities of all sorts it missed our pass mark in Ge, since it lacked over a fifth of the levels and it often mistook the change from one guest to another: 29 levels were 24% of the gap off on average, and mostly too high. The tests of the method as it's run here weren't blind: the calculation, and our rules for which values count, were refined after results on those cases had been seen, though nothing was fitted to them. Formation energies were checked only for 8 interstitial 3d metals in Si, and were 0.43 eV (16%) from measured ones on average, and mostly too low.", "formation_energies": "They are VASP's, all shifted by under 0.01 eV, which is our DFT code's difference from it on single points at a charge of +1, each with its own elements. That is because VASP's PAW files here are lighter."}, "values": {"host_band_gap_in_HSE06_eV": 0.61, "stable_charges": [3, 2, 1, 0], "transition_levels": [{"charges": "+3/+2", "above_valence_band_eV": 0.07, "below_conduction_band_eV": 0.55}, {"charges": "+2/+1", "above_valence_band_eV": 0.27, "below_conduction_band_eV": 0.35}, {"charges": "+1/0", "above_valence_band_eV": 0.36, "below_conduction_band_eV": 0.25}], "formation_energy_with_fermi_level_at_valence_band_top_eV": {"+3": 2.11, "+2": 2.17, "+1": 2.44, "0": 2.8, "-1": 3.47, "-2": 4.05, "-3": 4.88, "-4": 5.82}, "formation_energy_with_fermi_level_in_mid_gap_eV": 2.75, "growth_for_these_energies": {"favours_the_defect": "most", "chemical_potentials_from_elements_at_0_K_eV": {"Mo": -0.92}, "in_equilibrium_with": ["solid MoTe₂ from the Materials Project"]}, "unpaired_electrons": {"+3": 1, "+2": 2, "+1": null, "0": null}, "further_charges_may_be_stable": true}, "bader_charges": {"method": "Bader's partition of r²SCAN+rVV10's density in our DFT code, on VASP's structures and spins, in units of e. They are usually much smaller than formal charges.", "by_the_cell's_charge": {"+3": {"guest": 0.79, "nearest_neighbours": [{"element": "Te", "count": 6, "mean_charge": -0.04, "in_the_perfect_crystal": 0.0}]}, "+2": {"guest": 0.78, "nearest_neighbours": [{"element": "Te", "count": 6, "mean_charge": -0.08, "in_the_perfect_crystal": 0.0}]}, "+1": {"guest": 0.72, "nearest_neighbours": [{"element": "Te", "count": 7, "mean_charge": -0.07, "in_the_perfect_crystal": 0.0}]}, "0": {"guest": 0.63, "nearest_neighbours": [{"element": "Te", "count": 7, "mean_charge": -0.08, "in_the_perfect_crystal": 0.0}]}}}, "second_code": {"method": "Our DFT code repeated the stable states in r²SCAN+rVV10 as single points on VASP's structures and spins, with its own PAW files and its own energies of the elements. It then searched each for a lower electronic state, with the spin free and the atoms held. The structures, the band edges, any change in a larger supercell and any hydrogen-like estimate are taken from the first calculation, so those aren't checked.", "levels_above_valence_band": {"(+3/+2)": {"VASP_eV": 0.07, "dft_eV": 0.04, "difference_as_percent_of_the_gap": -3.3}, "(+2/+1)": {"VASP_eV": 0.27, "dft_eV": 0.29, "difference_as_percent_of_the_gap": 4.1}, "(+1/0)": {"VASP_eV": 0.36, "dft_eV": 0.38, "difference_as_percent_of_the_gap": 3.4}}, "formation_energy_from_the_elements_in_mid_gap": {"VASP_eV": 1.83, "dft_eV": 1.83, "difference_as_percent": -0.1}, "search_by_charge": {"+3": "It found no state more than 0.05 eV lower.", "+2": "It found no state more than 0.05 eV lower.", "+1": "It found no state more than 0.05 eV lower.", "0": "It found no state more than 0.05 eV lower."}}}, "HSE06": {"method": {"name": "HSE06 supercell at one k-point, with the atoms relaxed from where r²SCAN+rVV10 left them after a search in PBEsol, and also from where the other hybrid did, and corrected for its size, with r²SCAN+rVV10's changes of energy in a larger supercell of 117 atoms at four k-points", "program": "Our DFT code, after the semilocal runs in VASP 6.6.1, with our own scripts for the search, the relaxations and the size correction", "known_error": "As it's run here, against 9 measured levels of interstitials (all in Si or Ge), this method was 0.13 eV off on average, or 12% of the gap (28% at worst), where guessing mid-gap is 26% off. Any that it didn't find in the gap (2) count as at its edge. That missed our pass mark, since it lacked over a fifth of the levels. It gave no value for 1 more. As it's run here, against 33 measured levels of 4d and 5d metals on a site (21 in Si or Ge), this method was 0.12 eV off on average, or 10% of the gap (32% at worst), and mostly too high, where guessing mid-gap is 26% off. Any that it didn't find in the gap (6) count as at its edge. That passed our mark. For impurities of all sorts it missed our pass mark in Ge, since it lacked over a fifth of the levels and it often mistook the change from one guest to another: 30 levels were 24% of the gap off on average, and mostly too high. The tests of the method as it's run here weren't blind: the calculation, and our rules for which values count, were refined after results on those cases had been seen, though nothing was fitted to them."}, "values": {"host_band_gap_eV": 0.61, "stable_charges": [2, 1, 0], "transition_levels": [{"charges": "+2/+1", "above_valence_band_eV": 0.25, "below_conduction_band_eV": 0.36}, {"charges": "+1/0", "above_valence_band_eV": 0.37, "below_conduction_band_eV": 0.24}], "capture_of_a_carrier": {"check_of_the_relaxation_energy": {"method": "r²SCAN+rVV10 in VASP, on its own structures, corrected for each cell's size", "in_the_first_supercell_at_one_k_point_eV": 0.06, "in_117_atoms_with_four_k_points_eV": 0.09}, "charge_before": 2, "captures": "electron", "zero_phonon_line_eV": 0.36, "relaxation_energy_eV": 0.12, "mean_phonon_energy_meV": 9, "huang_rhys_factor": 12.8, "classical_barrier_to_nonradiative_capture_eV": 0.13, "emission_peak_if_radiative_eV": 0.24, "emission_width_at_300_K_eV": 0.18}, "further_charges_may_be_stable": true}}, "DD-RSH-CAM": {"method": {"name": "DD-RSH-CAM supercell at one k-point, with the atoms relaxed from where r²SCAN+rVV10 left them after a search in PBEsol, and also from where the other hybrid did, and corrected for its size, with r²SCAN+rVV10's changes of energy in a larger supercell of 117 atoms at four k-points", "program": "Our DFT code, after the semilocal runs in VASP 6.6.1, with our own scripts for the search, the relaxations and the size correction", "known_error": "As it's run here, against 9 measured levels of interstitials (all in Si or Ge), this method was 0.23 eV off on average, or 20% of the gap (54% at worst), and mostly too high, where guessing mid-gap is 26% off. Any that it didn't find in the gap (2) count as at its edge. That missed our pass mark, since it lacked over a fifth of the levels. It gave no value for 1 more. As it's run here, against 31 measured levels of 4d and 5d metals on a site (21 in Si or Ge), this method was 0.17 eV off on average, or 13% of the gap (32% at worst), and mostly too high, where guessing mid-gap is 25% off. Any that it didn't find in the gap (6) count as at its edge. That passed our mark. It gave no value for 2 more. For impurities of all sorts it missed our pass mark in Ge, since it lacked over a fifth of the levels and it often mistook the change from one guest to another: 30 levels were 23% of the gap off on average, and mostly too high. The tests of the method as it's run here weren't blind: the calculation, and our rules for which values count, were refined after results on those cases had been seen, though nothing was fitted to them."}, "values": {"host_band_gap_eV": 0.41, "stable_charges": [2, 1, 0], "transition_levels": [{"charges": "+2/+1", "above_valence_band_eV": 0.16, "below_conduction_band_eV": 0.26}, {"charges": "+1/0", "above_valence_band_eV": 0.3, "below_conduction_band_eV": 0.11}], "capture_of_a_carrier": {"check_of_the_relaxation_energy": {"method": "r²SCAN+rVV10 in VASP, on its own structures, corrected for each cell's size", "in_the_first_supercell_at_one_k_point_eV": 0.06, "in_117_atoms_with_four_k_points_eV": 0.09}, "charge_before": 2, "captures": "electron", "zero_phonon_line_eV": 0.26, "relaxation_energy_eV": 0.07, "mean_phonon_energy_meV": null, "huang_rhys_factor": null, "classical_barrier_to_nonradiative_capture_eV": null, "emission_peak_if_radiative_eV": 0.19, "emission_width_at_300_K_eV": 0.14}, "further_charges_may_be_stable": true}}}, "formation_energy_from_the_elements_in_mid_gap": {"about": "The guest comes from its element at 0 K, and any atom that it replaces returns to its own, so no compound limits their chemical potentials. The Fermi level is in the middle of HSE06's gap, and each method has its own lowest charge there. The elements have r²SCAN's structures and magnetic orders in each method, but for weak moments and moves worth under 0.05 eV, and any change that r²SCAN found in a larger supercell is added in each. Unless it's noted otherwise, the r²SCAN and rev-vdW-DF2 values are VASP's, shifted by our DFT code's difference from it on single points in r²SCAN. The HSE06 value comes from the same code and supercells as its levels, with no dispersion forces. The rev-vdW-DF2 value comes from single points in VASP on r²SCAN's structures and spins, at each charge within 0.5 eV of the lowest in r²SCAN. HSE06's and rev-vdW-DF2's formation energies haven't been checked against measurements. The charge in mid-gap is +1 in r²SCAN+rVV10, +1 in HSE06, 0 in rev-vdW-DF2. HSE06's value rests on elemental Mo, and a hybrid is poorly suited to a metal with partly filled d bands.", "r²SCAN+rVV10": {"program": "VASP, shifted towards our DFT code", "charge": 1, "energy_eV": 1.83}, "HSE06": {"program": "our DFT code", "charge": 1, "energy_eV": 1.92, "by_charge_with_fermi_level_at_valence_band_top_eV": {"+2": 1.36, "+1": 1.61, "0": 1.98}}, "rev-vdW-DF2": {"program": "VASP, shifted towards our DFT code", "charge": 0, "energy_eV": 1.7}, "agreement": {"on_the_sign": "they agree", "spread_eV": 0.22, "spread_as_percent_of_the_mean_size": 12}}, "explaining_quantities": {"about": "These are for the first supercell, and the charges that came out stable, except those whose energy is only an estimate. Each functional relaxes from the last one's structure, and stops once it's predicted to gain under 8 meV more (16 in r²SCAN, after its first step), so distances may be a few hundredths of an Å off its own minimum, or still the last one's. One k-point can split bonds that should be equal, by as much as 6% for a soft centre in a narrow gap, and so a splitting of that size doesn't show a real distortion. A guest's move off its site may be false too. Orbitals are Kohn–Sham ones at the supercell's one k-point, which misses the band edges, and count from that functional's own valence-band top with no correction for the cell's charge, so they aren't transition levels. The nearest atoms needn't all be bonded.", "host_band_edges_on_r²SCAN+rVV10's_structure_with_the_mean_potentials_aligned": {"r²SCAN+rVV10": {"valence_band_top_eV": 0.0, "conduction_band_bottom_eV": 0.29}, "HSE06": {"valence_band_top_eV": -0.22, "conduction_band_bottom_eV": 0.39}}, "host_static_permittivity_in_r²SCAN_principal_values": [36.9, 36.9, 52.2], "r²SCAN+rVV10": {"moments_and_shares": "within VASP's atomic spheres", "by_charge": {"+3": {"nearest_atoms_Å": {"Te": [2.61, 2.73, 2.74, 2.75, 2.91, 2.92, 3.26]}, "largest_move_of_a_host_atom_Å": 0.49, "the_cell's_moment_μB": 1, "moment_on_the_guest_μB": 0.95, "highest_filled_orbital": {"eV": -0.28, "percent_on_the_guest": 11}, "lowest_empty_orbital": {"eV": 0.04, "percent_on_the_guest": 38}}, "+2": {"nearest_atoms_Å": {"Te": [2.69, 2.73, 2.76, 2.78, 2.82, 2.82]}, "largest_move_of_a_host_atom_Å": 0.33, "the_cell's_moment_μB": 2, "moment_on_the_guest_μB": 1.55, "highest_filled_orbital": {"eV": -0.15, "percent_on_the_guest": 17}, "lowest_empty_orbital": {"eV": 0.24, "percent_on_the_guest": 27}}, "+1": {"is_settled": false, "nearest_atoms_Å": {"Te": [2.64, 2.74, 2.75, 2.77, 2.82, 2.85, 3.08]}, "largest_move_of_a_host_atom_Å": 0.37, "the_cell's_moment_μB": 1, "moment_on_the_guest_μB": 0.89, "highest_filled_orbital": {"eV": -0.07, "percent_on_the_guest": 33}, "lowest_empty_orbital": {"eV": 0.35, "percent_on_the_guest": 29}}, "0": {"is_settled": false, "nearest_atoms_Å": {"Te": [2.65, 2.67, 2.74, 2.76, 2.78, 2.83, 3.06]}, "largest_move_of_a_host_atom_Å": 0.4, "the_cell's_moment_μB": 0, "highest_filled_orbital": {"eV": -0.02, "percent_on_the_guest": 40}, "lowest_empty_orbital": {"eV": 0.46, "percent_on_the_guest": 21}}}}, "HSE06": {"moments_and_shares": "Hirshfeld's and Voronoi's, in our DFT code", "by_charge": {"+2": {"nearest_atoms_Å": {"Te": [2.68, 2.7, 2.74, 2.78, 2.79, 2.82]}, "largest_move_of_a_host_atom_Å": 0.33, "the_cell's_moment_μB": 2, "moment_on_the_guest_μB": 1.66, "highest_filled_orbital": {"eV": -0.16, "percent_on_the_guest": 11}, "lowest_empty_orbital": {"eV": 0.58, "percent_on_the_guest": 19}}, "+1": {"nearest_atoms_Å": {"Te": [2.66, 2.71, 2.73, 2.76, 2.8, 2.82, 3.08]}, "largest_move_of_a_host_atom_Å": 0.37, "the_cell's_moment_μB": 1, "moment_on_the_guest_μB": 0.94, "highest_filled_orbital": {"eV": -0.03, "percent_on_the_guest": 27}, "lowest_empty_orbital": {"eV": 0.79, "percent_on_the_guest": 17}}, "0": {"nearest_atoms_Å": {"Te": [2.64, 2.66, 2.72, 2.73, 2.76, 2.8, 3.07]}, "largest_move_of_a_host_atom_Å": 0.4, "the_cell's_moment_μB": 0, "highest_filled_orbital": {"eV": 0.0, "percent_on_the_guest": 26}, "lowest_empty_orbital": {"eV": 0.94, "percent_on_the_guest": 12}}}}, "DD-RSH-CAM": {"moments_and_shares": "Hirshfeld's and Voronoi's, in our DFT code", "by_charge": {"+2": {"nearest_atoms_Å": {"Te": [2.7, 2.71, 2.74, 2.78, 2.8, 2.81]}, "largest_move_of_a_host_atom_Å": 0.31, "the_cell's_moment_μB": 2, "moment_on_the_guest_μB": 1.76, "highest_filled_orbital": {"eV": -0.14, "percent_on_the_guest": 11}, "lowest_empty_orbital": {"eV": 0.4, "percent_on_the_guest": 17}}, "+1": {"nearest_atoms_Å": {"Te": [2.67, 2.71, 2.75, 2.78, 2.8, 2.82, 3.06]}, "largest_move_of_a_host_atom_Å": 0.35, "the_cell's_moment_μB": 1, "moment_on_the_guest_μB": 1.15, "highest_filled_orbital": {"eV": -0.01, "percent_on_the_guest": 23}, "lowest_empty_orbital": {"eV": 0.53, "percent_on_the_guest": 16}}, "0": {"nearest_atoms_Å": {"Te": [2.65, 2.65, 2.72, 2.73, 2.75, 2.81, 3.06]}, "largest_move_of_a_host_atom_Å": 0.4, "the_cell's_moment_μB": 0, "highest_filled_orbital": {"eV": -0.07, "percent_on_the_guest": 23}, "lowest_empty_orbital": {"eV": 0.68, "percent_on_the_guest": 11}}}}}, "structure": {"host": {"relaxed_in": "r²SCAN+rVV10", "relaxed_by": "our DFT code", "cell": {"a": 4.472, "c": 5.946}, "sites": [["Te", "3a", 0.2642, 0, "1/3"]], "starting_structure": "a measured one from the Crystallography Open Database"}, "defect_in_r²SCAN+rVV10": {"supercell_vectors_Å": [[-13.417, 0.0, 0.0], [-6.708, -11.619, 0.0], [-6.708, 3.873, 11.891]], "the_16_nearest_atoms_from_the_guest_by_charge_Å": {"+3": [["Te", -0.19, -0.29, -2.59], ["Te", 0.12, -2.73, -0.05], ["Te", -2.26, 1.51, -0.34], ["Te", 2.41, 1.25, -0.45], ["Te", -0.41, 2.32, 1.7], ["Te", 1.8, -1.4, 1.83], ["Te", -2.4, -1.47, 1.65], ["Te", -0.05, -0.43, 3.8], ["Te", -2.09, 3.65, -2.36], ["Te", 2.32, 3.5, -2.4], ["Te", -4.33, -0.43, -2.31], ["Te", -0.33, 2.47, -4.27], ["Te", 1.98, -1.53, -4.29], ["Te", -4.28, -2.52, -0.33], ["Te", 4.06, 2.33, 1.75], ["Te", 4.64, -0.52, -2.29]], "+2": [["Te", -0.12, -2.61, -0.62], ["Te", -2.23, 1.44, -0.61], ["Te", -2.12, -0.52, 1.69], ["Te", -0.41, 0.48, -2.7], ["Te", 2.28, -0.68, 1.51], ["Te", 2.39, 1.42, -0.5], ["Te", -0.07, 3.09, 1.62], ["Te", -0.46, 0.53, 3.76], ["Te", 1.95, -3.52, -2.54], ["Te", -0.03, -4.55, 1.62], ["Te", 4.12, 0.3, -2.52], ["Te", 2.26, -0.71, -4.42], ["Te", -2.83, -3.5, -2.42], ["Te", -2.41, -0.78, -4.47], ["Te", -4.5, -2.47, -0.4], ["Te", 4.48, -2.51, -0.45]], "+1, not settled": [["Te", 0.34, -0.09, 2.62], ["Te", 2.26, -1.52, 0.34], ["Te", -0.22, 2.7, 0.51], ["Te", -2.26, -1.49, 0.63], ["Te", 0.35, -2.25, -1.67], ["Te", -1.98, 1.46, -1.44], ["Te", 2.42, 1.15, -1.52], ["Te", 0.46, -0.26, -3.79], ["Te", -4.14, -0.24, 2.48], ["Te", 4.19, 2.38, 0.44], ["Te", -2.07, 3.65, 2.54], ["Te", 2.54, 3.49, 2.41], ["Te", -4.03, -2.44, -1.54], ["Te", -1.99, 1.49, 4.45], ["Te", 0.35, -2.53, 4.44], ["Te", -1.85, -4.3, 2.42]], "0, not settled": [["Te", 0.56, -0.06, 2.59], ["Te", -2.16, -1.44, 0.62], ["Te", -0.2, 2.69, 0.48], ["Te", 0.45, -2.15, -1.67], ["Te", 2.31, -1.43, 0.56], ["Te", -1.9, 1.45, -1.52], ["Te", 2.45, 1.1, -1.47], ["Te", 0.52, -0.25, -3.83], ["Te", -4.11, -0.2, 2.43], ["Te", -2.01, 3.67, 2.51], ["Te", -3.96, -2.4, -1.53], ["Te", 4.26, 2.41, 0.41], ["Te", 2.62, 3.51, 2.39], ["Te", -1.91, 1.47, 4.38], ["Te", 0.38, -2.49, 4.44], ["Te", -1.78, -4.25, 2.4]]}}}, "notes": {"on all the methods": ["Charges from +4 to −4 were calculated, in a supercell of 54 atoms whose images lie 13.4 Å apart. There, at one mean-value k-point, away from Γ, VASP relaxed 155 defect structures with PBEsol, and then, with r²SCAN+rVV10, the best at each charge that the defect held. A relaxation stops, often at its first step in the second functional, once it is predicted to gain under 4 meV more in the first or 8 meV in the second (16 after its first step), and that gain is counted. One that runs out of steps may have up to 50 meV left. The size correction (after Kumagai and Oba) uses a static permittivity of 37 to 52 by axis. Across a direct gap of only 0.37 eV that permittivity may be too large, and so the correction too small. It may also be unconverged. Of the structures in PBEsol, 96 began from random places, at charges of +3, +2, +1, 0, −1, −2, −3 and −4, and three of these came to no usable end. Where PBEsol left other forms near the best there, the lowest few were relaxed in r²SCAN+rVV10 too. Last, one in PBEsol began from the best structure of a nearby charge. That stage, with its finds carried to nearby charges, lowered the first supercell's own state by 0.15 eV at +2, 0.22 eV at +1, 0.22 eV at 0, 0.35 eV at −1, 0.57 eV at −2, 0.17 eV at −3 and 0.19 eV at −4. Since the first supercell's size can decide between close structures, three more of them, at charges of 0 and −2, were relaxed in r²SCAN+rVV10 in a larger one too. No clearly lower state came of that.", "The search was cut short on the side of more negative charges, so one that isn't counted may be stable near the conduction band.", "Only its likeliest places and some random ones were calculated, so a lower one may have been missed.", "A guest that takes a host atom's site, and leaves that atom between the others, can count as this defect too, but the search often misses such forms. The values aren't compared with those of the two as separate defects, which may cost less.", "Only the nearest neighbours are listed, so longer bonds may be left out.", "Every value leaves out spin–orbit coupling, which in r²SCAN+rVV10 narrows the host's gap by 0.18 eV (56%).", "The host was relaxed with its symmetry kept. On a coarser k-mesh that both codes took, VASP's gap with the supercell's PAW files differs from our DFT code's in HSE06 by −0.056 eV (−9.1%), and in DD-RSH-CAM by −0.037 eV (−9.0%). The conduction-band bottom is set by our DFT code's gap, so depths below it from VASP's cells would change by as much against VASP's own.", "DD-RSH-CAM's share of exact exchange comes from the electronic permittivity in r²SCAN, and wasn't made self-consistent. Fitted to the screening in the random-phase approximation on r²SCAN's bands, its inverse range is 1.17 Å⁻¹.", "Spin–orbit coupling closes the host's gap in r²SCAN, or nearly does, and may invert its bands, so that gap's change may understate how far the edges move.", "The search can still miss a lower structure. In 91 settled defects of a random sample, twelve further random starting structures at each charge that they held lowered the least energy at some Fermi level by over 0.1 eV in 11, in r²SCAN's first supercell. The median of those falls was 0.4 eV (17% of the gap), and the largest 1.9 eV. Counting unstable charges too, 27 of 424 states fell by over 0.1 eV. This record's values include no such further random structures.", "At a charge of +2, +1, 0, −1, −3 and −4, the stage with random starts replaced the search's earlier state, for a gain of under 0.5 eV. That earlier state may not have gone on to any larger supercell or hybrid, where it could be the lower. ", "To scale any error here, 0.1 eV is 16% of this crystal's gap in HSE06. The tests and other runs of ours that the methods' notes cite mostly used earlier builds of the programs."], "on r²SCAN+rVV10": ["Aligned by the mean electrostatic potential, HSE06's valence-band top lies 0.22 eV below r²SCAN+rVV10's, and its conduction-band bottom 0.10 eV above r²SCAN+rVV10's, whose gap is 0.29 eV with the supercell's settings. Unless it is said below, a deep level stays put while those edges move, so its depth changes by that edge's shift.", "With r²SCAN+rVV10, VASP also relaxed the states that are stable or nearly so in a larger supercell, of 117 atoms whose images lie 17.2 Å apart, and corrected them likewise. That changed their energies by −0.35 eV at +3, −0.08 eV at +2, −0.05 eV at +1, −0.04 eV at 0, +0.07 eV at −1, +0.13 eV at −2, +0.24 eV at −3 and +0.59 eV at −4. In that cell they and the perfect crystal were last relaxed with four k-points in place of one, which by itself changed their energies by up to 0.16 eV. The results include those changes, while the structures and the relaxation that follows a capture are the first cell's. Any other charge takes the change of the nearest one that was repeated. Counting from the valence-band top, the first cell alone gave (+2/+1) at 0.23 eV; (+1/0) at 0.36 eV; (0/−2) at 0.53 eV. A still larger cell might move (+3/+2) by up to as much again, either way.", "Where one more hole or electron leaves the structure and the other spins much as they were, the number of such carriers that are taken to move with their band edge grows by at most one, and beyond the stable charges it doesn't fall. ", "No negative state was found to be stable in the gap (though the crossing (0/−2) lies only 0.01 eV inside the conduction band).", "At a charge of +3, with one unpaired electron and 69% of the atoms' spin on one Mo, it has 6 Te at 2.61 to 2.92 Å. At a charge of +2, with two unpaired electrons and 77% of the atoms' spin on one Mo, it has 6 Te at 2.69 to 2.82 Å. At a charge of +1, with one unpaired electron and 76% of the atoms' spin on one Mo, it has 7 Te at 2.64 to 3.08 Å. At a charge of 0, it has 7 Te at 2.65 to 3.06 Å.", "At a charge of −4 it or the atoms near it can rearrange, but the best such structure that was found misses being stable by 0.57 eV where it comes nearest: it has 7 Te at 2.53 to 2.88 Å.", "From its element at 0 K, whatever else that would form, it costs 0.91 eV less.", "At a charge of +2 the defect can capture an electron from the conduction-band bottom, which frees 0.35 eV. The atoms then move, by 8.2 amu^½ Å in mass-weighted distance, and give 0.06 eV to phonons, so the emission peaks at 0.29 eV. They relax too little within the cell for the phonons' energy to be told from noise, but by a classical estimate the band is 0.13 eV wide at half its height at 300 K. As it came, that energy is 12 meV, for a Huang–Rhys factor of 4.8, which is only for information. The two states' parabolas cross 0.36 eV up, which is the classical barrier to capture without light. Any error in HSE06's gap passes into these energies. The two charges' structures weren't found in matching places and orientations, and copies that are alike in the crystal can differ in energy in this supercell at its one k-point. So the final state was relaxed again from its copy nearest the initial structure, and ended 0.08 eV higher. The forces lead towards that copy, so the relaxation and distance above are to it. This isn't the light of a transition within Mo's own d or f shells, which wasn't calculated. With so little relaxation the barrier can't be told from noise either. In our tests of an earlier version of this method in GaN, emission peaks were 0.15 to 0.9 eV too low, or 4 to 26% of its gap.", "Where Mo has a partly filled d or f shell, its levels are less sure, since r²SCAN misplaces such a shell. The spin isn't settled, since in the first supercell, with three unpaired electrons the charge of +1 lies only about 0.11 eV higher than with one; and with two unpaired electrons the charge of 0 lies only about 0.07 eV higher than with none. That near the valence-band top, and at so high a charge, (+3/+2) and (+2/+1) may not lie in the gap at all, given the error of the correction for the cell's size.", "At a charge of +4, where it isn't stable, the last carriers may be the band's own, which only so small a cell holds near the defect. The level (+3/+2) lies inside r²SCAN's own valence band, and would leave the gap if it moved with that edge to HSE06's. The charges +2 and +1 are stable by 0.10 eV at most, which is within this method's error, so they may not all be stable.", "The chemical potentials rest on energies at 0 K in r²SCAN+rVV10, by our DFT code, of the elements, the host and any competing phases, each relaxed within its symmetry and searched for lower magnetic states in small cells. Those phases were picked from lists of known and predicted crystals by earlier calculations and learned potentials' estimates, so one may have been missed. Unmeasured cells that seem to be only the host with a little of the guest weren't counted."], "on HSE06": ["Our DFT code then relaxed the perfect cell and 20 of the defect's structures in HSE06, on the same lattice but without dispersion forces. The perfect cell's atoms moved by up to 0.03 Å, which gained 0.22 eV, and the defect's structures were given the same moves beforehand. The valence-band top and the gap of 0.61 eV are HSE06's by our DFT code for the crystal's own cell, whose atoms were relaxed likewise, but on a k-mesh and with its symmetry kept. That hardly changed the gap.", "At each structure's end our DFT code searched for a lower electronic state, with the net spin free. The atoms were held in that search, so it can miss a state that is lower only once they have moved. At a charge of +4 it found a state 0.04 eV lower, with a net moment of 0.0 μB, which isn't counted, since a carrier is in a band or a wide orbital there, which gains too much by exchange with itself in so small a cell.", "At a charge of −1 the defect was also relaxed from the structure and spin that it has in DD-RSH-CAM, which gave the state that counts, whose gain on relaxing is from there. At a charge of −2 the defect was also relaxed from the structure and spin that it has in DD-RSH-CAM, which gave the state that counts, whose gain on relaxing is from there. At a charge of −3 the defect was also relaxed from the structure and spin that it has in DD-RSH-CAM, which gave no clearly lower state that it holds tightly.", "With r²SCAN+rVV10, VASP also relaxed the states that are stable or nearly so in a larger supercell, of 117 atoms whose images lie 17.2 Å apart, and corrected them likewise. That changed their energies by −0.35 eV at +3, −0.08 eV at +2, −0.05 eV at +1, −0.04 eV at 0, +0.07 eV at −1, +0.13 eV at −2, +0.24 eV at −3 and +0.59 eV at −4. In that cell they and the perfect crystal were last relaxed with four k-points in place of one, which by itself changed their energies by up to 0.16 eV. HSE06 wasn't run in that cell, and its energies at those charges are given the same changes. A still larger cell might move a level by up to as much again, either way. Any other charge takes the change of the nearest one that was repeated.", "As the Fermi level rises through the gap, the defect's charge goes from +2 to +1, then 0. (+2/+1) lies 0.25 eV above the valence-band top and 0.36 eV below the conduction-band bottom. (+1/0) lies 0.37 eV above the valence-band top and 0.24 eV below the conduction-band bottom. No negative state was found to be stable in the gap (though the crossing (0/−1) lies only 0.15 eV inside the conduction band).", "Counting from the valence-band top, the study from r²SCAN+rVV10's energies, in the same gap, has (+3/+2) at 0.06 eV; (+2/+1) at 0.27 eV; (+1/0) at 0.36 eV.", "At a charge of +2, with two unpaired electrons and 78% of the atoms' spin on one Mo, it has 6 Te at 2.68 to 2.82 Å. At a charge of +1, with one unpaired electron and 74% of the atoms' spin on one Mo, it has 7 Te at 2.66 to 3.08 Å. At a charge of 0, it has 7 Te at 2.64 to 3.07 Å.", "The defect's own relaxation in HSE06 gained 0.08 eV at +4, 0.07 eV at +3, 0.04 eV at +2, 0.06 eV at +1, 0.09 eV at 0, 0.04 eV at −1, 0.17 eV at −2, 0.31 eV at −3 and 0.25 eV at −4.", "At a charge of +2 the defect can capture an electron from the conduction-band bottom, which frees 0.36 eV. The atoms then move, by 8.6 amu^½ Å in mass-weighted distance, and give 0.12 eV to phonons, so the emission peaks at 0.24 eV. By the forces that set off that motion, the phonons' mean energy is 9 meV, and so the Huang–Rhys factor is 13. That makes the band 0.08 eV wide at half its height in the cold, and 0.18 eV at 300 K. The two states' parabolas cross 0.13 eV up, which is the classical barrier to capture without light. Any error in HSE06's gap passes into these energies. Stiff modes rule the phonons' mean energy, so the Huang–Rhys factor is a lower bound. This isn't the light of a transition within Mo's own d or f shells, which wasn't calculated. This hybrid's light, as it's calculated here, wasn't checked against measurement.", "Where Mo has a partly filled d or f shell, its levels are less sure, since its starting structures and spins come from semilocal functionals, and a hybrid too can misplace such a shell. That near the valence-band top, and at so high a charge, (+2/+1) may not lie in the gap at all, given the error of the correction for the cell's size.", "The charge +1 is stable by only 0.06 eV, which is within this method's error, so it may not be stable at all."], "on DD-RSH-CAM": ["Our DFT code then relaxed the perfect cell and 19 of the defect's structures in DD-RSH-CAM, on the same lattice but without dispersion forces. The perfect cell's atoms moved by up to 0.01 Å, which gained 0.02 eV, and the defect's structures were given the same moves beforehand. The valence-band top and the gap of 0.41 eV are DD-RSH-CAM's by our DFT code for the crystal's own cell, whose atoms were relaxed likewise, but on a k-mesh and with its symmetry kept. That hardly changed the gap. DD-RSH-CAM's share of exact exchange falls from 100% at short range to 3% at long range, which is the inverse of the crystal's electronic permittivity, and is half way between at 0.4 Å.", "At each structure's end our DFT code searched for a lower electronic state, with the net spin free. The atoms were held in that search, so it can miss a state that is lower only once they have moved. At a charge of +4 it found a state 0.07 eV lower, with a net moment of 0.0 μB, which isn't counted, since a carrier is in a band or a wide orbital there, which gains too much by exchange with itself in so small a cell.", "At a charge of −1 the defect was also relaxed from the structure and spin that it has in HSE06, which gave no clearly lower state that it holds tightly. At a charge of −2 the defect was also relaxed from the structure and spin that it has in HSE06, which gave no clearly lower state that it holds tightly.", "With r²SCAN+rVV10, VASP also relaxed the states that are stable or nearly so in a larger supercell, of 117 atoms whose images lie 17.2 Å apart, and corrected them likewise. That changed their energies by −0.35 eV at +3, −0.08 eV at +2, −0.05 eV at +1, −0.04 eV at 0, +0.07 eV at −1, +0.13 eV at −2, +0.24 eV at −3 and +0.59 eV at −4. In that cell they and the perfect crystal were last relaxed with four k-points in place of one, which by itself changed their energies by up to 0.16 eV. DD-RSH-CAM wasn't run in that cell, and its energies at those charges are given the same changes. A still larger cell might move a level by up to as much again, either way. Any other charge takes the change of the nearest one that was repeated.", "As the Fermi level rises through the gap, the defect's charge goes from +2 to +1, then 0. (+2/+1) lies 0.16 eV above the valence-band top and 0.26 eV below the conduction-band bottom. (+1/0) lies 0.30 eV above the valence-band top and 0.11 eV below the conduction-band bottom. No negative state was found to be stable in the gap (though the crossing (0/−1) lies only 0.08 eV inside the conduction band).", "Counting from the valence-band top, the study from r²SCAN+rVV10's energies, in HSE06's gap of 0.6 eV, has (+3/+2) at 0.06 eV; (+2/+1) at 0.27 eV; (+1/0) at 0.36 eV. That puts (+3/+2) 0.55 eV, (+2/+1) 0.35 eV and (+1/0) 0.25 eV below HSE06's conduction-band bottom.", "At a charge of +2, with two unpaired electrons and 80% of the atoms' spin on one Mo, it has 6 Te at 2.70 to 2.81 Å. At a charge of +1, with one unpaired electron and 76% of the atoms' spin on one Mo, it has 7 Te at 2.67 to 3.06 Å. At a charge of 0, it has 7 Te at 2.65 to 3.06 Å.", "The defect's own relaxation in DD-RSH-CAM gained 0.03 eV at +4, 0.04 eV at +3, 0.02 eV at +2, 0.04 eV at +1, 0.04 eV at 0, 0.20 eV at −1, 0.14 eV at −2, 0.28 eV at −3 and 0.09 eV at −4.", "At a charge of +2 the defect can capture an electron from the conduction-band bottom, which frees 0.26 eV. The atoms then move, by 8.0 amu^½ Å in mass-weighted distance, and give 0.07 eV to phonons, so the emission peaks at 0.19 eV. They relax too little within the cell for the phonons' energy to be told from noise, but by a classical estimate the band is 0.14 eV wide at half its height at 300 K. As it came, that energy is 11 meV, for a Huang–Rhys factor of 6.5, which is only for information. The two states' parabolas cross 0.12 eV up, which is the classical barrier to capture without light. Any error in DD-RSH-CAM's gap passes into these energies. The two charges' structures weren't found in matching places and orientations, and copies that are alike in the crystal can differ in energy in this supercell at its one k-point. So the final state was relaxed again from its copy nearest the initial structure, and ended 0.05 eV higher. The forces lead towards that copy, so the relaxation and distance above are to it. This isn't the light of a transition within Mo's own d or f shells, which wasn't calculated. With so little relaxation the barrier can't be told from noise either. This hybrid's light, as it's calculated here, wasn't checked against measurement.", "Where Mo has a partly filled d or f shell, its levels are less sure, since its starting structures and spins come from semilocal functionals, and a hybrid too can misplace such a shell. That near the valence-band top, and at so high a charge, (+2/+1) may not lie in the gap at all, given the error of the correction for the cell's size.", "The charge +1 is stable by only 0.07 eV, which is within this method's error, so it may not be stable at all."]}, "run_times": ["HSE06 single point, with a search for lower states, in our DFT code, 2 runs (54 to 55 atoms): 252 to 561 s each on 8 vCPUs (AMD EPYC).", "HSE06 relaxation, with a search for lower states, in our DFT code, 23 runs (54 to 55 atoms): 160 to 4,916 s each on 8 vCPUs (AMD EPYC, Intel Xeon).", "HSE06 band edges of the host in our DFT code (3 atoms): 9 s on 16 vCPUs (AMD EPYC).", "HSE06 relaxation of the host's own cell in our DFT code (3 atoms): 12 s on 8 vCPUs (AMD EPYC).", "HSE06 band edges of the host in our DFT code (3 atoms): 63 s on 8 vCPUs (Intel Xeon).", "DD-RSH-CAM single point, with a search for lower states, in our DFT code, 2 runs (54 to 55 atoms): 243 to 774 s each on 8 vCPUs (AMD EPYC).", "DD-RSH-CAM relaxation, with a search for lower states, in our DFT code, 22 runs (54 to 55 atoms): 185 to 3,978 s each on 8 vCPUs (AMD EPYC, Intel Xeon).", "DD-RSH-CAM band edges of the host in our DFT code (3 atoms): 8 s on 16 vCPUs (AMD EPYC).", "DD-RSH-CAM relaxation of the host's own cell in our DFT code (3 atoms): 31 s on 8 vCPUs (Intel Xeon).", "DD-RSH-CAM band edges of the host in our DFT code (3 atoms): 37 s on 8 vCPUs (AMD EPYC).", "HSE06 single point of a reference in our DFT code (1 atoms): 11 s on 8 vCPUs (AMD EPYC).", "r²SCAN+rVV10 single point, with a search for lower states, in our DFT code, 5 runs (54 to 55 atoms): 63 to 354 s each on 8 vCPUs (AMD EPYC, Intel Xeon).", "r²SCAN+rVV10 single point of a reference in our DFT code (1 atoms): 4 s on 8 vCPUs (AMD EPYC)."]}